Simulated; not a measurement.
{"formula": "ScCrN2", "space_group": "R-3m", "property": "orbital make-up of the electronic states", "method": {"name": "r²SCAN, with Löwdin's projections of the states", "program": "our DFT code", "known_error": "In our tests on 61 crystals, our DFT code and VASP agreed within 0.05 eV on a centre and 1 point on a share nine times in ten, but another choice of orbitals often changes a share by 10 to 60% of itself, and typically moves a centre by 0.1 eV, or by 0.3 for an early metal's d and 0.7 for a metal's p."}, "notes": ["Our DFT code projects the states on free atoms' orbitals, made orthogonal by Löwdin's method, and our own script averages over energy, so counts and shares are approximate.", "A shell's centre is the mean energy of the middle 80% of its filled states, over all its element's atoms, and its marks are the means around their 10% and 90% points. Its count includes its share of the bonds, so a formally empty shell has one too.", "What a shell has below the lowest energy that is counted, as in the 2s bands of N, O and F, is left out, so its count can be short.", "Energies are from the valence-band top, and states are counted down to −12 eV. A shell may have gaps between its marks, so its centre is a mean and needn't be a level. Weight in a distant band can pull a mark far out, and the centre too.", "The shares of the highest filled and the lowest empty state are means over any states that are degenerate with them. Those within 0.3 eV can differ, since a flatter band nearby can outweigh that state.", "The rest of the states lies in shells that aren't named, such as most elements' outer s, or in no orbital, as between the atoms. Most metals' empty p shells aren't projected on, so their neighbours' counts and shares take in part of that weight.", "The d shell of Sc is wide enough to take in part of the neighbours' states, so its weight in the filled states can be too high.", "The remaining notes are on the crystal's structure and ground state.", "r²SCAN can choose the wrong magnetic order, or give one to a crystal that really has none."], "caution": "The crystal's structure or ground state is in some doubt; see the notes after the results.", "structure": {"cell": {"a": 3.064, "c": 14.709}, "sites": [["Sc", "3a", 0, 0, 0], ["Cr", "3b", 0, 0, 0.5], ["N", "6c", 0, 0, 0.2449]], "relaxed_in": "r²SCAN", "starting_structure": "a calculated one from the Alexandria database"}, "values": {"filled_shells": {"Sc 3d": {"electrons_per_atom": 1.5, "centre_eV": -3.67, "lower_mark_eV": -5.6, "upper_mark_eV": -1.7}, "Cr 3d": {"electrons_per_atom": 4.3, "centre_eV": -2.53, "lower_mark_eV": -5.0, "upper_mark_eV": -0.6}, "N 2p": {"electrons_per_atom": 4.3, "centre_eV": -3.75, "lower_mark_eV": -5.5, "upper_mark_eV": -1.5}}, "shares_within_0.3_eV_of_the_valence_band_top_percent": {"Cr 3d": 53, "N 2p": 42, "Sc 3d": 2, "the rest": 3}, "shares_within_0.3_eV_of_the_conduction_band_bottom_percent": {"Cr 3d": 50, "Sc 3d": 36, "N 2p": 11, "the rest": 3}, "shares_of_the_highest_filled_state_percent": {"Cr 3d": 49, "N 2p": 48, "Sc 3d": 1, "the rest": 2}, "shares_of_the_lowest_empty_state_percent": {"Cr 3d": 53, "Sc 3d": 35, "N 2p": 10, "the rest": 2}}, "ground_state": {"method": "r²SCAN", "program": "our DFT code", "energy_above_hull_meV_per_atom": 0, "magnetic_order": "antiferromagnetic"}, "notes_on_the_results": {"notes": ["The remaining notes are on the crystal's structure and ground state.", "A non-collinear magnetic order, of which none was calculated, is likely to be lower.", "In its magnetic order, a distortion shifts atoms by up to 0.04 Å, which is averaged out in the structure that is given.", "Without a U, the gap in r²SCAN of a compound with moments on an open d shell can be several times too narrow."]}, "run_times": {"this_property": ["Our DFT code, r²SCAN single point with density of states (16 atoms, 100 k-points, 1,188-point k-mesh for the density of states, spin-polarised): 61 s on 16 vCPUs (AMD EPYC)."]}}